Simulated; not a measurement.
{"series": "A free film of a compound in the phase antipolar orthorhombic (Pbca) with (211) faces, 5 layers of cations thick, with its lattice free, bare", "what_changes": "the compound", "about": "These values are gathered from the members' own records, and the series may have further members that aren't given here. A pair of members is compared in the methods that have both. The methods disagree on it if two put it in opposite orders, each by more than any stated margin, and it's otherwise too close to tell if one is within that margin. Signs are counted likewise. A percentage is null where the mean size is within the margin. Agreement between methods doesn't show that they're right.", "quantities": [{"quantity": "the mean surface energy of its two faces, in J/m²", "methods_and_checks": ["Single points, in VASP unless another code is named, on r²SCAN+rVV10 structures that the learned potential PET-MAD searched, at 0 K with static nuclei. One-shot HSE06 is HSE06's energy and levels on r²SCAN+rVV10's orbitals, without self-consistency. r²SCAN+rVV10's bare surface energies, as means over Wulff shapes, against 17 measured on oxides, nearly all by calorimetry on powders: 28% off on average (our mark is 25%), and 7 are too large in size; the changes between them are 79% off (mark 50%), and 37 of 49 go the right way. This missed our marks. The measurements disagree too: monoclinic ZrO2 has 3.45 J/m² by its heat of solution (Radha et al., 2009), and 1.93 by that of adsorbing water (Drazin and Castro, 2015). r²SCAN+rVV10's shifts of the outer atoms, against 18 from diffraction on TiO2, Al2O3, MgO and ZnO: 64% off on average (our mark is 40%), and 12 are too large in size; 16 of 18 have the right sign. This missed our marks. A search with twice the effort, from another seed, found a lower form, by over 0.02 J/m², in 0 of 40 bare films that keep their phase. The largest gain was 0.00 J/m², or 0% of their mean surface energy. The records give the forms so found, but a film with no such start may have missed as much."], "members": [{"member": "HfO2", "r²SCAN+rVV10": 1.59, "r²SCAN": 1.345, "PBEsol": 1.252, "LDA": 1.445, "one-shot HSE06": 1.197}, {"member": "ZrO2", "r²SCAN+rVV10": 1.44, "r²SCAN": 1.214, "PBEsol": 1.132, "LDA": 1.324, "one-shot HSE06": 1.09}, {"member": "Hf0.5Zr0.5O2", "r²SCAN+rVV10": 1.511, "r²SCAN": 1.276, "PBEsol": 1.19, "LDA": 1.383, "one-shot HSE06": 1.141}], "agreement": {"margin": 0.02, "all methods": {"on_each_member's_sign": {"agree": 3, "disagree": 0}, "on_each_pair's_order": {"agree": 3, "disagree": 0}}, "r²SCAN against r²SCAN+rVV10": {"on_each_member's_sign": {"agree": 3, "disagree": 0}, "on_each_pair's_order": {"agree": 3, "disagree": 0}, "mean_difference": -0.235, "mean_absolute_difference_as_percent_of_the_mean_size": 15.5, "mean_absolute_difference_in_changes_between_members_as_percent_of_their_mean_size": 12.7}, "PBEsol against r²SCAN+rVV10": {"on_each_member's_sign": {"agree": 3, "disagree": 0}, "on_each_pair's_order": {"agree": 3, "disagree": 0}, "mean_difference": -0.322, "mean_absolute_difference_as_percent_of_the_mean_size": 21.3, "mean_absolute_difference_in_changes_between_members_as_percent_of_their_mean_size": 20.0}, "LDA against r²SCAN+rVV10": {"on_each_member's_sign": {"agree": 3, "disagree": 0}, "on_each_pair's_order": {"agree": 3, "disagree": 0}, "mean_difference": -0.13, "mean_absolute_difference_as_percent_of_the_mean_size": 8.6, "mean_absolute_difference_in_changes_between_members_as_percent_of_their_mean_size": 19.3}, "one-shot HSE06 against r²SCAN+rVV10": {"on_each_member's_sign": {"agree": 3, "disagree": 0}, "on_each_pair's_order": {"agree": 3, "disagree": 0}, "mean_difference": -0.371, "mean_absolute_difference_as_percent_of_the_mean_size": 24.5, "mean_absolute_difference_in_changes_between_members_as_percent_of_their_mean_size": 28.7}}}, {"quantity": "the film's energy over the compound's usual crystal, in meV per cation", "methods_and_checks": ["Single points, in VASP unless another code is named, on r²SCAN+rVV10 structures that the learned potential PET-MAD searched, at 0 K with static nuclei. One-shot HSE06 is HSE06's energy and levels on r²SCAN+rVV10's orbitals, without self-consistency. r²SCAN+rVV10's bare surface energies, as means over Wulff shapes, against 17 measured on oxides, nearly all by calorimetry on powders: 28% off on average (our mark is 25%), and 7 are too large in size; the changes between them are 79% off (mark 50%), and 37 of 49 go the right way. This missed our marks. The measurements disagree too: monoclinic ZrO2 has 3.45 J/m² by its heat of solution (Radha et al., 2009), and 1.93 by that of adsorbing water (Drazin and Castro, 2015). r²SCAN+rVV10's shifts of the outer atoms, against 18 from diffraction on TiO2, Al2O3, MgO and ZnO: 64% off on average (our mark is 40%), and 12 are too large in size; 16 of 18 have the right sign. This missed our marks. A search with twice the effort, from another seed, found a lower form, by over 0.02 J/m², in 0 of 40 bare films that keep their phase. The largest gain was 0.00 J/m², or 0% of their mean surface energy. The records give the forms so found, but a film with no such start may have missed as much."], "members": [{"member": "HfO2", "r²SCAN+rVV10": 467.8, "r²SCAN": 419.8, "PBEsol": 391.9, "LDA": 432.4, "one-shot HSE06": 391.2}, {"member": "ZrO2", "r²SCAN+rVV10": 430.2, "r²SCAN": 384.8, "PBEsol": 362.7, "LDA": 402.8, "one-shot HSE06": 364.2}, {"member": "Hf0.5Zr0.5O2", "r²SCAN+rVV10": 447.2, "r²SCAN": 400.4, "PBEsol": 375.9, "LDA": 416.3, "one-shot HSE06": 376.2}], "agreement": {"margin": 3.0, "all methods": {"on_each_member's_sign": {"agree": 3, "disagree": 0}, "on_each_pair's_order": {"agree": 3, "disagree": 0}}, "r²SCAN against r²SCAN+rVV10": {"on_each_member's_sign": {"agree": 3, "disagree": 0}, "on_each_pair's_order": {"agree": 3, "disagree": 0}, "mean_difference": -46.7, "mean_absolute_difference_as_percent_of_the_mean_size": 10.4, "mean_absolute_difference_in_changes_between_members_as_percent_of_their_mean_size": 6.9}, "PBEsol against r²SCAN+rVV10": {"on_each_member's_sign": {"agree": 3, "disagree": 0}, "on_each_pair's_order": {"agree": 3, "disagree": 0}, "mean_difference": -71.6, "mean_absolute_difference_as_percent_of_the_mean_size": 16.0, "mean_absolute_difference_in_changes_between_members_as_percent_of_their_mean_size": 22.3}, "LDA against r²SCAN+rVV10": {"on_each_member's_sign": {"agree": 3, "disagree": 0}, "on_each_pair's_order": {"agree": 3, "disagree": 0}, "mean_difference": -31.2, "mean_absolute_difference_as_percent_of_the_mean_size": 7.0, "mean_absolute_difference_in_changes_between_members_as_percent_of_their_mean_size": 21.3}, "one-shot HSE06 against r²SCAN+rVV10": {"on_each_member's_sign": {"agree": 3, "disagree": 0}, "on_each_pair's_order": {"agree": 3, "disagree": 0}, "mean_difference": -71.2, "mean_absolute_difference_as_percent_of_the_mean_size": 15.9, "mean_absolute_difference_in_changes_between_members_as_percent_of_their_mean_size": 28.2}}}, {"quantity": "the film's gap, in eV", "methods_and_checks": ["Single points, in VASP unless another code is named, on r²SCAN+rVV10 structures that the learned potential PET-MAD searched, at 0 K with static nuclei. One-shot HSE06 is HSE06's energy and levels on r²SCAN+rVV10's orbitals, without self-consistency. The crystals' ionisation energies in HSE06, one-shot or self-consistent, against 9 from photoemission on oxides and GaN: 7% off on average (our mark is 10%), and 3 are too large in size; the changes between them are 71% off (mark 50%), and 24 of 27 go the right way. This missed our marks. A search with twice the effort, from another seed, found a lower form, by over 0.02 J/m², in 0 of 40 bare films that keep their phase. The largest gain was 0.00 J/m², or 0% of their mean surface energy. The records give the forms so found, but a film with no such start may have missed as much. One-shot gaps are wider than self-consistent ones by 10% in TiO2, 32% in CeO2, and within 5% of them in our other compounds that had both."], "members": [{"member": "HfO2", "r²SCAN+rVV10": 4.35, "one-shot HSE06": 5.57}, {"member": "ZrO2", "r²SCAN+rVV10": 4.02, "one-shot HSE06": 5.21}, {"member": "Hf0.5Zr0.5O2", "r²SCAN+rVV10": 4.09, "one-shot HSE06": 5.29}], "agreement": {"margin": 0.05, "one-shot HSE06 against r²SCAN+rVV10": {"on_each_member's_sign": {"agree": 3, "disagree": 0}, "on_each_pair's_order": {"agree": 3, "disagree": 0}, "mean_difference": 1.2, "mean_absolute_difference_as_percent_of_the_mean_size": 29.0, "mean_absolute_difference_in_changes_between_members_as_percent_of_their_mean_size": 9.1}}}, {"quantity": "the crystal's ionisation energy through the film's faces, as their mean, in eV", "methods_and_checks": ["Single points, in VASP unless another code is named, on r²SCAN+rVV10 structures that the learned potential PET-MAD searched, at 0 K with static nuclei. One-shot HSE06 is HSE06's energy and levels on r²SCAN+rVV10's orbitals, without self-consistency. The crystals' ionisation energies in HSE06, one-shot or self-consistent, against 9 from photoemission on oxides and GaN: 7% off on average (our mark is 10%), and 3 are too large in size; the changes between them are 71% off (mark 50%), and 24 of 27 go the right way. This missed our marks. A search with twice the effort, from another seed, found a lower form, by over 0.02 J/m², in 0 of 40 bare films that keep their phase. The largest gain was 0.00 J/m², or 0% of their mean surface energy. The records give the forms so found, but a film with no such start may have missed as much. One-shot gaps are wider than self-consistent ones by 10% in TiO2, 32% in CeO2, and within 5% of them in our other compounds that had both."], "members": [{"member": "HfO2", "r²SCAN+rVV10": 7.61, "one-shot HSE06": 8.36}, {"member": "ZrO2", "r²SCAN+rVV10": 7.43, "one-shot HSE06": 8.18}, {"member": "Hf0.5Zr0.5O2", "r²SCAN+rVV10": 7.5, "one-shot HSE06": 8.25}], "agreement": {"margin": 0.05, "one-shot HSE06 against r²SCAN+rVV10": {"on_each_member's_sign": {"agree": 3, "disagree": 0}, "on_each_pair's_order": {"agree": 3, "disagree": 0}, "mean_difference": 0.75, "mean_absolute_difference_as_percent_of_the_mean_size": 10.0, "mean_absolute_difference_in_changes_between_members_as_percent_of_their_mean_size": 0.0}}}, {"quantity": "the mean strain of the free lattice, in per cent", "methods_and_checks": ["Single points, in VASP unless another code is named, on r²SCAN+rVV10 structures that the learned potential PET-MAD searched, at 0 K with static nuclei. One-shot HSE06 is HSE06's energy and levels on r²SCAN+rVV10's orbitals, without self-consistency. It hasn't been checked against measurements. A search with twice the effort, from another seed, found a lower form, by over 0.02 J/m², in 0 of 40 bare films that keep their phase. The largest gain was 0.00 J/m², or 0% of their mean surface energy. The records give the forms so found, but a film with no such start may have missed as much."], "members": [{"member": "HfO2", "r²SCAN+rVV10": -1.25}, {"member": "ZrO2", "r²SCAN+rVV10": -1.24}, {"member": "Hf0.5Zr0.5O2", "r²SCAN+rVV10": -1.25}]}]}